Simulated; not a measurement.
{"formula": "Au7In2Ga2", "space_group": "C2/m", "property": "orbital make-up of the electronic states", "method": {"name": "r²SCAN, with Löwdin's projections of the states", "program": "our DFT code", "known_error": "In our tests on 61 crystals, our DFT code and VASP agreed within 0.05 eV on a centre and 1 point on a share nine times in ten, but another choice of orbitals often changes a share by 10 to 60% of itself, and typically moves a centre by 0.1 eV, or by 0.3 for an early metal's d and 0.7 for a metal's p."}, "notes": ["Our DFT code projects the states on free atoms' orbitals, made orthogonal by Löwdin's method, and our own script averages over energy, so counts and shares are approximate.", "A shell's centre is the mean energy of the middle 80% of its filled states, over all its element's atoms, and its marks are the means around their 10% and 90% points. Its count includes its share of the bonds, so a formally empty shell has one too.", "Energies are from the Fermi level, and states are counted down to −12 eV, or −17 for In 5s, In 5p, Ga 4s and Ga 4p. A shell may have gaps between its marks, so its centre is a mean and needn't be a level. Weight in a distant band can pull a mark far out, and the centre too.", "Densities of states are of both spins, and are converged to about 5%, except beside narrow peaks and in dips. Those at the Fermi level are averaged over about 0.1 eV, so beside a steep edge they take in its tail.", "The rest of the states lies in shells that aren't named, such as most elements' outer s, or in no orbital, as between the atoms. Most metals' empty p shells aren't projected on, so their neighbours' counts and shares take in part of that weight.", "These states are calculated without spin–orbit coupling, which would split Au 5d and In 5p."], "structure": {"cell": {"a": 12.432, "b": 8.882, "c": 4.16, "beta": 107.05}, "sites": [["Au", "2a", 0, 0, 0], ["Au", "4i", 0.4145, 0, 0.6596], ["Au", "8j", 0.1697, 0.2198, 0.1697], ["In", "4h", 0, 0.2193, 0.5], ["Ga", "4i", 0.2836, 0, 0.0374]], "relaxed_in": "r²SCAN", "starting_structure": "a calculated one from the Alexandria database"}, "values": {"filled_shells": {"Au 5d": {"electrons_per_atom": 9.6, "centre_eV": -4.8, "lower_mark_eV": -6.3, "upper_mark_eV": -3.3}, "In 5s": {"electrons_per_atom": 1.4, "centre_eV": -5.65, "lower_mark_eV": -8.6, "upper_mark_eV": -1.1}, "In 5p": {"electrons_per_atom": 2.1, "centre_eV": -3.86, "lower_mark_eV": -7.5, "upper_mark_eV": -0.6}, "Ga 4s": {"electrons_per_atom": 1.4, "centre_eV": -6.44, "lower_mark_eV": -9.2, "upper_mark_eV": -1.2}, "Ga 4p": {"electrons_per_atom": 2.2, "centre_eV": -3.84, "lower_mark_eV": -7.2, "upper_mark_eV": -0.6}}, "states_at_the_fermi_level_per_eV_per_atom": 0.25, "mean_states_per_eV_per_atom_in_ranges_from_the_fermi_level": {"−1.5 to 0 eV": 0.3, "−0.3 to 0 eV": 0.26, "0 to 0.3 eV": 0.25, "0 to 1.5 eV": 0.3}, "shares_at_the_fermi_level_percent": {"In 5p": 23, "Ga 4p": 23, "Au 5d": 17, "In 5s": 7, "Ga 4s": 6, "the rest": 24}, "states_at_the_fermi_level_per_eV_per_atom_of_its_element": {"Au 5d": 0.065, "In 5s": 0.094, "In 5p": 0.31, "Ga 4s": 0.088, "Ga 4p": 0.31}}, "ground_state": {"method": "r²SCAN", "program": "our DFT code", "energy_above_hull_meV_per_atom": 15, "magnetic_order": "none"}, "notes_on_the_results": {"notes": ["Within 1.5 eV of the Fermi level the density of states, per eV and atom and averaged over about 0.1 eV, is highest (0.36) at +1.25 eV. Within 1.5 eV of the Fermi level it is lowest (0.24) at −0.05 eV."]}, "run_times": {"this_property": ["Our DFT code, r²SCAN single point with density of states (11 atoms, 225 k-points, 1,377-point k-mesh for the density of states): 47 s on 16 vCPUs (AMD EPYC)."]}}